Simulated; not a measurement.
{"formula": "V3Ga", "space_group": "Pm-3n", "property": "relaxed structure and ground state", "method": {"name": "vdW-DF3-opt2", "program": "VASP 6.6.1", "in_general": "The crystal is relaxed with density functional theory in VASP, a plane-wave PAW code, using vdW-DF3-opt2, a nonlocal van der Waals functional, with spin. DFT starts from a learned potential's guess (PET-MAD or PET-OMat) where that lies near the starting structure, and from the starting structure too where the guess goes far. A few collinear magnetic orders are tried wherever a moment survives, and the relaxation keeps the starting symmetry unless such an order lowers it. All this is at 0 K, for perfectly ordered crystals, without zero-point energy, spin–orbit coupling or a Hubbard U. VASP gives the energies, forces and stresses, and our own optimiser moves the atoms and the cell, with the stress corrected for the finite cutoff."}, "values": {"volume_Å3_per_atom": 13.36, "density_g_per_cm3": 6.92, "formation_energy_eV_per_atom": -0.174, "band_gap_eV": 0.0, "magnetic_order": "none"}, "structure": {"cell": {"a": 4.745}, "sites": [["V", "6c", 0.25, 0, 0.5], ["Ga", "2a", 0, 0, 0]], "relaxed_in": "vdW-DF3-opt2", "starting_structure": "a calculated one from the Materials Project", "before_relaxation": {"space_group": "Pm-3n", "cell": {"a": 4.764}, "sites": [["V", "6c", 0.25, 0, 0.5], ["Ga", "2a", 0, 0, 0]]}}, "notes_on_the_results": {"notes": ["Relaxed V₃Ga: space group Pm-3n, 8 atoms in the primitive cell, 13.36 Å³ per atom, 6.92 g/cm³", "Neighbours: V has 10 V (2 at 2.37 and 8 at 2.91 Å) and 4 Ga at 2.65 Å. Ga has 12 V at 2.65 Å [icosahedron].", "Formation energy: −0.174 eV per atom, from bcc V (space group Im-3m) and α-Ga (space group Cmce).", "Magnetism: no moments. No lower state came from starting with parallel or opposed spins. The first, coarse run had moments, which died in the relaxation.", "Band gap (vdW-DF3-opt2): none, so it is a metal. The density of states at the Fermi level, averaged over about 0.1 eV, is 2.14 per eV per atom."]}, "run_times": {"this_calculation": ["VASP, vdW-DF3-opt2 single point, 8 runs (8 atoms): from 32 s (256 k-points, light settings) to 2.5 min (256 k-points, spin-polarised, light settings) on 16 vCPUs (AMD EPYC), summing to 11 min.", "VASP, vdW-DF3-opt2 single point, 3 runs (16 atoms, 128 k-points, spin-polarised, light settings): 3.3 to 3.9 min each on 32 vCPUs, summing to 11 min.", "The learned potential PET-OMat, finite-difference Hessian to precondition DFT's relaxation, 2 runs (8 atoms): 7 to 11 s each on 4 vCPUs.", "VASP, vdW-DF3-opt2 relaxation, 2 runs (8 atoms, 256 k-points, spin-polarised, 3 steps): 3.5 to 4.3 min each on 16 vCPUs.", "VASP, vdW-DF3-opt2 single point with band energies (8 atoms, 500 k-points, bands at 72 k-points): 70 s on 16 vCPUs (AMD EPYC).", "Together these used 11 vCPU-hours."]}}